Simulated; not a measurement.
{"material": "Ce(111) on YB₆(111) (calcium hexaboride structure)", "family": "metal films on ceramics with which they would react", "design": {"metal": "Ce(111)", "substrate": "YB6(111)"}, "method": "The DFT code. r²SCAN+rVV10 with PAW at 450 eV, with spin where the film is Fe, Co, Ni or Cr. A film of four planes (six for Ga, Sb and Bi) is strained to share a cell with the ceramic's slab, usually of up to 140 atoms. PET-MAD picks the best of 16 placings, and DFT relaxes the ceramic's upper half and the film's two nearest planes, with the rest of the film rigid. Barriers use the bulk's HSE06 band edges. Each material's crystal, surface energy and band edges were calculated once beforehand, and aren't among a design's timed runs.", "check_against_measurements": {"summary": "This method failed its check. On 45 pairs that would react, changes in the work of adhesion were 1.3 J/m² from those of liquid drops, mostly read at second hand, where 0.45 was allowed and predicting none gives 0.94. Under half of the large changes had the right sign. The drops' works were divided by 0.78, for temperature. A real drop lies on the products of its reaction, while this film lies on the unreacted crystal. The angle was not scored, and the height and any barrier are unchecked.", "properties": {}}, "no_result": "A structure did not settle.", "run_times": ["search of a film's placings with PET-MAD (164 atoms): 214 s on 16 vCPUs (AMD EPYC).", "r²SCAN+rVV10 relaxation of a slab, 8 runs (52 to 164 atoms): 4,419 to 8,928 s each on 16 vCPUs (AMD EPYC, Intel Xeon).", "r²SCAN+rVV10 relaxation of a slab (112 atoms): 103 s on 16 vCPUs (Intel Xeon)."]}